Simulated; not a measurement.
{"subject": "Diffusion of one Co adatom on bare rutile TiO₂(110)", "series": ["Adatoms on bare rutile TiO₂(110), in which the adatom changes", "Co adatoms on bare faces of compounds and semiconductors, in which the substrate changes"], "substrate": "The cell has Ti₃₆H₁₂O₇₈ and one adatom, in 10.97 × 10.97 Å at 72°, and is 25.6 Å high. The slab was cut from the bulk crystal, with 3 trilayers, of which the lowest is held. Its back has split water, which stands in for the crystal below. Its lattice constants are r²SCAN+rVV10's. Binding on this face swings with the number of layers. On the bare slab, split water is bound about 0.1 eV (8%) more strongly than the mean for six and seven layers, and NH₃ within 2% of it. The slab's highest filled level lies in its lower half, about 0.3 eV inside the upper half's gap. The clean slab was relaxed in each semilocal method, also from one random shake, which found nothing lower by over 0.02 eV.", "method": {"r²SCAN+rVV10": "Plane-wave PAW in the DFT code, with a cutoff of 570 eV (the middle of a smooth one), 2 × 2 k-points centred on Γ, Gaussian smearing of 0.01 eV extrapolated to zero, and a dipole correction. Spin is collinear, with a free moment. Each site and saddle is converged to 0.03 eV/Å on DFT's own forces, and each saddle's DFT curvature along its path is negative or nearly zero, unless a doubt says otherwise. Forces had an SCF tolerance of 1e-6 eV an atom, which is looser than the default. Each energy had the default, and the program's search for lower electronic states.", "rev-vdW-DF2": "Converged in the same way in the same cell, with a cutoff of 510 eV. Its points began at r²SCAN+rVV10's, and it had no search of its own for other sites or paths.", "PBEsol": "Converged in the same way in the same cell, with a cutoff of 510 eV. r²SCAN+rVV10's points didn't give its barriers, so it had a search of its own, from those paths.", "HSE06+D3(BJ)": "Single points on r²SCAN+rVV10's structures, at 510 eV, with the search for lower electronic states. D3 has its published weights, under which its coefficients can jump along a path, so the barriers are HSE06's without it. Only each route's highest saddle was repeated.", "search": "The learned potential PET-OMat-S v1.0.0, corrected to this case's 117 r²SCAN+rVV10 points, proposed the structures. From 16 unlike places it found 5 sites and traced 16 paths between sites. Exchange with the surface's atoms isn't covered. Every energy here is DFT's, but which sites a saddle joins, and the stability of each point in other directions, rest on that corrected potential. Further rounds let routes stop at minima beneath the surface that lie above the lowest site, but DFT converged no lower route, so the sites and routes are the earlier rounds'.", "left_out": "The energies have no zero-point or thermal part, and no spin–orbit coupling. The cell is neutral, and the surface has no defects but those named."}, "known_errors": ["Against 87 measured barriers on flat faces, mostly of metals, r²SCAN+rVV10's median error is 26% (0.08 eV), more often too high than too low, which misses our mark of 20%. Between cases that share an adatom or a substrate and differ by over 0.1 eV, it has the right order in 169 of 186 pairs, with a mean error of 47% of the mean difference. The measurements have errors too, and those of different laboratories sometimes differ severalfold. Only 9 of them aren't on metals (Ge(001), Si(001), TiO2(110), graphene), and there the median error is 31% (0.09 eV), or 26% in PBEsol.", "Against 26 measured adsorption energies of metal atoms, nearly all on metals, r²SCAN+rVV10's median error is 26% (0.53 eV; always guessing the measured median gives 15%), and it binds too strongly in 21. That misses our mark of 10%.", "A harder search from other starts, begun on another potential, was made for 19 random cases of this sort (4 slower ones, on the less symmetric faces above all, had not ended, and may do worse). It changed 1 of 18 barriers by over 0.03 eV (+0.12 eV), and 3 more had a value in only one of the searches. Rearranged structures are only met by chance, and it met one over 0.1 eV below the usual search's lowest in 4 of those cases. In one its lowest site was 0.1 eV (3%) lower.", "Thicker or wider slabs of this sort weren't tried with an adatom."], "meanings": "An adsorption energy is from the clean slab and the free atom, and is negative where the atom binds. A barrier for hopping is the highest saddle on the lowest route that was found from the adatom's lowest site to a copy of it, less that site's energy. A structure counts as rearranged, and not as a site, if an atom of the slab has left its place, or if the adatom lies over 2 Å below where it would touch the slab from above (by covalent radii).", "doubts": ["Some of these results are doubtful; see the notes after them."], "energies_eV": {"barrier for hopping, in the easiest direction": {"r²SCAN+rVV10": 0.597, "rev-vdW-DF2": 0.586, "PBEsol": 0.611, "HSE06": 0.589}, "barrier for hopping, in any other direction": {"r²SCAN+rVV10": 1.32, "rev-vdW-DF2": 0.961, "PBEsol": 1.063, "HSE06": 1.089}, "adsorption energy": {"r²SCAN+rVV10": -2.85, "rev-vdW-DF2": -2.814, "PBEsol": -3.326, "HSE06+D3(BJ)": -1.957}, "adsorption energy in the rearranged structure": {"r²SCAN+rVV10": -3.368}}, "agreement_between_methods": ["The barrier for hopping spans 0.025 eV among these 4 methods, or 4% of their mean size.", "The adsorption energy spans 1.369 eV among these 4 methods, or 50% of their mean size.", "They agree on the sign of each energy that more than one of them gives."], "rates_per_second": {"about": "At 25, 100, 250 and 400 °C, for crossing one copy of that saddle from the site that its barrier counts from, by transition-state theory with no tunnelling or recrossing. Every method takes r²SCAN+rVV10's prefactors, which treat the adatom alone, on a held slab, as a quantum harmonic oscillator. The prefactors haven't been checked against measurements, and an error of 0.1 eV in a barrier changes a rate 49-fold at 25 °C and 5.6-fold at 400 °C.", "hopping, in the easiest direction": {"prefactor": "4.3e12, 4.2e12, 4.2e12, 4.2e12 (from vibrations of 3.5, 7.0 and 7.8 THz at the site, and 6.3 and 7.3 THz across the saddle)", "r²SCAN+rVV10": "3.5e2, 3.7e4, 7.5e6, 1.4e8", "rev-vdW-DF2": "5.3e2, 5.2e4, 9.5e6, 1.7e8", "PBEsol": "2.0e2, 2.4e4, 5.5e6, 1.1e8", "HSE06": "4.7e2, 4.7e4, 8.9e6, 1.6e8", "fastest_over_slowest": "2.6, 2.2, 1.7, 1.5"}, "hopping, in any other direction": {"prefactor": "9.2e12, 9.0e12, 8.9e12, 8.8e12 (from vibrations of 3.5, 7.0 and 7.8 THz at the site, and 2.9 and 7.6 THz across the saddle)", "r²SCAN+rVV10": "4.5e-10, 1.3e-5, 1.7e0, 1.2e3", "rev-vdW-DF2": "5.3e-4, 9.5e-1, 4.9e3, 5.6e5", "PBEsol": "9.9e-6, 4.0e-2, 5.1e2, 9.7e4", "HSE06": "3.6e-6, 1.8e-2, 2.9e2, 6.2e4", "fastest_over_slowest": "1.2e6, 7.1e4, 2.9e3, 4.9e2"}}, "routes_in_r²SCAN+rVV10": {"barrier for hopping, in the easiest direction": "The route runs along the [001] rows. On the corrected potential the route has 4 moves, of 1.7, 1.8, 1.8 and 1.7 Å, and advances by (2.4, 1.7) Å.", "barrier for hopping, in any other direction": "The route runs across the [001] rows. On the corrected potential the route has 4 moves, of 1.8, 2.1, 2.3 and 1.7 Å, and advances by (3.8, -5.2) Å."}, "sites_and_saddles_in_r²SCAN+rVV10": {"lowest site": {"nearest_neighbours_A": "2 O at 1.87, 1 O at 2.09, 1 Ti at 2.35", "height_over_the_clean_slab's_outermost_atom_A": 0.79, "most_displaced_atom_of_the_slab": "Ti, by 0.31 Å", "adatom's_Bader_charge_e": 0.97, "adatom's_Hirshfeld_moment_muB": 2.01, "cell's_moment_muB": 2.0, "atoms_around_the_adatom_A": "Co 0.00 0.00 0.00; O 0.75 1.55 -0.73; O -1.71 -0.25 -0.72; O 0.69 -0.94 -1.74; Ti -0.57 0.78 -2.14; O -1.70 2.32 -1.89; Ti 2.61 -1.05 -2.22; Ti 0.21 -2.81 -2.22; Ti 1.89 2.45 -1.83; Ti -2.90 -1.06 -1.83; O -1.69 -2.70 -1.89; O 3.08 0.80 -1.89; O 0.68 1.55 -3.34; O -1.69 -0.18 -3.33; O 2.13 -2.91 -1.91"}, "saddle of the hop in the easiest direction": {"energy_over_the_lowest_site_eV": 0.597, "nearest_neighbours_A": "1 O at 1.87, 1 O at 1.90, 1 Ti at 2.59, 1 O at 2.67, 1 Ti at 2.75", "height_over_the_clean_slab's_outermost_atom_A": 0.57, "most_displaced_atom_of_the_slab": "Ti, by 0.18 Å", "adatom's_Bader_charge_e": 0.87, "adatom's_Hirshfeld_moment_muB": 1.99, "cell's_moment_muB": 1.92, "adatom's_rough_share_of_the_motion_along_the_path": 0.82, "atoms_around_the_adatom_A": "Co 0.00 0.00 0.00; O 1.52 -0.94 -0.53; O -0.98 -0.12 -1.63; Ti 0.31 -1.86 -1.78; O 1.42 1.62 -1.59; Ti -0.49 1.82 -2.00; O -0.91 -2.56 -0.58; Ti 2.71 0.01 -1.67; O -2.38 1.86 -1.65; Ti -2.89 0.01 -2.02; O 1.43 -0.87 -3.12; O 3.84 0.87 -0.57; O 0.01 3.63 -1.69; O 1.47 -3.40 -1.69; O -3.31 -1.85 -1.68; O -0.90 -2.64 -3.12; O -0.46 1.71 -3.80"}, "saddle of the hop in another direction": {"energy_over_the_lowest_site_eV": 1.32, "nearest_neighbours_A": "1 O at 1.88, 1 O at 2.20, 1 Ti at 2.39, 1 Ti at 2.51", "height_over_the_clean_slab's_outermost_atom_A": 0.36, "most_displaced_atom_of_the_slab": "O, by 0.32 Å", "adatom's_Bader_charge_e": 0.55, "adatom's_Hirshfeld_moment_muB": 1.54, "cell's_moment_muB": 1.0, "highest_filled_and_lowest_empty_level_at_the_sampled_k_points_from_the_vacuum_eV": {"r²SCAN+rVV10": [-5.47, -4.68], "HSE06+D3(BJ)": [-6.11, -4.17]}, "adatom's_rough_share_of_the_motion_along_the_path": 0.76, "atoms_around_the_adatom_A": "Co 0.00 0.00 0.00; O -0.45 0.42 -1.78; O 0.99 -1.53 -1.23; Ti 1.60 0.29 -1.75; Ti -0.91 -1.53 -1.77; O -0.33 2.72 -0.38; O -2.69 1.06 -0.38; Ti -1.62 2.04 -1.52; O 2.04 2.14 -1.51; O -2.80 -1.40 -1.49; O 3.49 0.17 -1.47; O -1.36 -3.38 -1.47; O 1.54 0.23 -3.62; O -0.84 -1.52 -3.62; Ti 0.80 3.74 -1.43; Ti 2.23 -3.21 -1.39; O -0.42 2.95 -2.93; O 3.44 -2.34 -0.34"}, "other site 1": {"energy_over_the_lowest_site_eV": 0.336, "nearest_neighbours_A": "1 O at 1.90, 2 O at 1.98, 1 Ti at 2.47, 2 Ti at 2.78", "height_over_the_clean_slab's_outermost_atom_A": 0.33, "most_displaced_atom_of_the_slab": "Ti, by 0.24 Å", "adatom's_Bader_charge_e": 0.91, "adatom's_Hirshfeld_moment_muB": 1.98, "cell's_moment_muB": 1.5, "atoms_around_the_adatom_A": "Co 0.00 0.00 0.00; O -1.11 1.51 -0.31; O -1.01 -1.13 -1.27; O 1.38 0.62 -1.27; Ti 1.00 -1.37 -1.80; Ti 0.18 2.35 -1.47; Ti -2.30 0.54 -1.47; O -0.99 1.36 -2.88; O -3.41 -0.32 -0.34; O 1.34 3.16 -0.34; O 0.42 -3.12 -1.48; O 2.85 -1.34 -1.48; Ti -1.53 -2.95 -1.77; Ti 3.27 0.57 -1.77; O 0.84 -1.14 -3.58"}, "other site 2": {"energy_over_the_lowest_site_eV": 1.265, "nearest_neighbours_A": "1 O at 1.95, 1 O at 1.97, 1 Ti at 2.39, 1 Ti at 2.42", "height_over_the_clean_slab's_outermost_atom_A": 0.42, "most_displaced_atom_of_the_slab": "Ti, by 0.10 Å", "adatom's_Bader_charge_e": 0.53, "adatom's_Hirshfeld_moment_muB": 1.49, "cell's_moment_muB": 1.0, "highest_filled_and_lowest_empty_level_at_the_sampled_k_points_from_the_vacuum_eV": {"r²SCAN+rVV10": [-5.42, -4.63]}, "atoms_around_the_adatom_A": "Co 0.00 0.00 0.00; O 0.68 -0.97 -1.55; O -0.78 1.04 -1.47; Ti 1.21 0.98 -1.82; Ti -1.32 -0.87 -1.83; O 3.03 -1.67 -0.41; O 0.66 -3.41 -0.41; Ti 1.87 -2.58 -1.49; O 3.09 0.83 -1.54; O -1.75 -2.71 -1.54; O 1.65 2.81 -1.53; O -3.20 -0.73 -1.53; O -0.76 3.52 -0.41; Ti -1.97 2.67 -1.48; O -3.15 1.78 -0.41; O 1.13 0.92 -3.67; O -1.24 -0.81 -3.67"}, "rearranged structure": {"energy_over_the_lowest_site_eV": -0.518, "place": "beneath the surface", "nearest_neighbours_A": "2 O at 1.97, 3 O at 2.11, 1 O at 2.12, 1 Ti at 2.57, 1 Ti at 2.58, 2 Ti at 2.59, 2 Ti at 2.84", "height_over_the_clean_slab's_outermost_atom_A": -2.76, "most_displaced_atom_of_the_slab": "O, by 0.29 Å", "adatom's_Bader_charge_e": 0.99, "adatom's_Hirshfeld_moment_muB": 1.93, "cell's_moment_muB": 2.0, "atoms_around_the_adatom_A": "Co 0.00 0.00 0.00; O -0.24 0.33 -1.93; O 0.21 -0.29 1.94; O 2.04 -0.36 -0.44; O -0.27 -2.05 -0.44; O 0.20 2.09 0.24; O -2.06 0.44 0.24; Ti 0.99 -1.35 -1.96; Ti 2.13 -0.40 1.40; Ti -0.26 -2.16 1.40; Ti -1.06 1.44 1.87; Ti 0.18 2.27 -1.70; Ti -2.22 0.51 -1.70; O 1.65 -2.26 1.64; O 2.59 1.46 1.69; O -2.17 -2.03 1.69; O -1.77 2.41 -1.73; O 2.13 2.06 -1.77; O -2.61 -1.41 -1.77; O 0.20 2.30 2.83; O -2.25 0.50 2.83; O -0.28 -2.17 -3.02; O 2.16 -0.39 -3.02; Ti -1.49 -2.98 -1.82; Ti 3.29 0.52 -1.82; Ti 1.41 3.09 1.71; Ti -3.38 -0.42 1.71; O 2.08 -2.84 -1.75; O -2.20 3.00 1.69"}}, "in_the_other_searches": {"PBEsol": {"lowest site": {"nearest_neighbours_A": "2 O at 1.84, 1 O at 1.93, 1 Ti at 2.24, 2 Ti at 2.53", "size_of_the_adatom's_moment_muB": 1.2}, "saddle of the easiest hop": {"nearest_neighbours_A": "2 O at 1.82, 1 O at 2.33, 1 Ti at 2.36, 1 Ti at 2.64", "size_of_the_adatom's_moment_muB": 1.57}}}, "clean_surface": {"band_edges_on_a_Γ_centred_2x2_mesh_from_the_vacuum_eV": {"r²SCAN+rVV10": [-7.53, -5.3], "HSE06+D3(BJ)": [-8.27, -4.88]}, "the_same_at_the_k_points_of_the_adatom's_runs,_which_can_miss_the_edges": {"r²SCAN+rVV10": [-7.53, -5.3], "HSE06+D3(BJ)": [-8.27, -4.88]}}, "free_atom": {"moment_muB": {"r²SCAN+rVV10": 3.0, "rev-vdW-DF2": 3.0, "PBEsol": 3.0, "HSE06+D3(BJ)": 3.0}}, "notes_on_the_results": {"doubts": ["The search met a structure in which the atom has gone beneath the surface, or displaced or reacted with its atoms, and which is 0.52 eV lower in r²SCAN+rVV10. So any barriers are those of a metastable adatom, and the barrier to that structure, which wasn't calculated, may be lower.", "In r²SCAN+rVV10 the lowest site, saddle of the hop in the easiest direction, other site 1 and rearranged structure have partly filled or nearly touching levels, so the energy and moment there may depend on the cell and the k-mesh, and no polaron was sought.", "For the lowest site, the program warned in HSE06+D3(BJ) of changed filling.", "For the lowest site and saddle of the hop in the easiest direction, the program warned in HSE06+D3(BJ) of excitonic instability.", "For the saddle of the hop in the easiest direction, the program warned in HSE06+D3(BJ) that the state's uneven filling of the k-points may be an artefact of exact exchange.", "In HSE06+D3(BJ) the lowest site and saddle of the hop in the easiest direction have partly filled or nearly touching levels, so the energy and moment there may depend on the cell and the k-mesh, and no polaron was sought.", "In HSE06+D3(BJ) the spin differs between a site and its saddle. The barrier assumes that it changes freely, and a crossing of the two states elsewhere on the path could lie higher."]}, "run_times": ["r²SCAN+rVV10 relaxation of a clean slab (126 atoms): 224 s on 16 vCPUs (AMD EPYC).", "search for sites and paths on the learned potential PET-OMat-S v1.0.0 (127 atoms): 1,426 s on 16 vCPUs (Intel Xeon).", "r²SCAN+rVV10 single points that steer the search in the DFT code, 14 runs (127 atoms): 242 to 4,837 s each on 16 vCPUs (AMD EPYC, AMD EPYC 9755, Intel Xeon, Intel Xeon 6975P-C).", "search for sites and paths on the learned potential PET-OMat-S v1.0.0, corrected to the DFT points so far, 9 runs (127 atoms): 1,826 to 4,008 s each on 16 vCPUs (AMD EPYC).", "r²SCAN+rVV10 points that settle a minimum, and its search for lower states, in the DFT code, 5 runs (127 atoms): 721 to 2,012 s each on 16 vCPUs (AMD EPYC, Intel Xeon).", "r²SCAN+rVV10 points that settle a saddle, and its search for lower states, in the DFT code, 10 runs (127 atoms): 662 to 2,952 s each on 16 vCPUs (AMD EPYC, Intel Xeon).", "r²SCAN+rVV10 single point of a clean slab, with the search for lower states, in the DFT code (126 atoms): 165 s on 16 vCPUs (AMD EPYC).", "r²SCAN+rVV10 states of a free atom in the DFT code (1 atoms): 275 s on 8 vCPUs (AMD EPYC).", "r²SCAN+rVV10 single point of a clean slab, for its band edges, in the DFT code (126 atoms): 7 s on one H200.", "r²SCAN+rVV10 single points for the adatom's vibrations in the DFT code, 3 runs (127 atoms): 527 to 801 s each on 16 vCPUs (Intel Xeon).", "rev-vdW-DF2 relaxation of a clean slab, 2 runs (126 atoms): 96 to 122 s each on 16 vCPUs (AMD EPYC).", "rev-vdW-DF2 single point of a clean slab, with the search for lower states, in the DFT code (126 atoms): 96 s on 16 vCPUs (AMD EPYC).", "rev-vdW-DF2 states of a free atom in the DFT code (1 atoms): 67 s on 8 vCPUs (AMD EPYC).", "rev-vdW-DF2 points that settle a saddle, and its search for lower states, in the DFT code, 4 runs (127 atoms): 461 to 5,715 s each on 16 vCPUs (AMD EPYC, Intel Xeon).", "rev-vdW-DF2 points that settle a minimum, and its search for lower states, in the DFT code, 2 runs (127 atoms): 376 to 407 s each on 16 vCPUs (AMD EPYC).", "PBEsol relaxation of a clean slab, 2 runs (126 atoms): 41 to 105 s each on 16 vCPUs (AMD EPYC).", "PBEsol single point of a clean slab, with the search for lower states, in the DFT code (126 atoms): 71 s on 16 vCPUs (AMD EPYC).", "PBEsol states of a free atom in the DFT code (1 atoms): 52 s on 8 vCPUs (AMD EPYC).", "PBEsol points that settle a saddle, and its search for lower states, in the DFT code, 15 runs (127 atoms): 339 to 3,500 s each on 16 vCPUs (AMD EPYC, AMD EPYC 9755, Intel Xeon, Intel Xeon 6975P-C).", "PBEsol points that settle a minimum, and its search for lower states, in the DFT code, 6 runs (127 atoms): 418 to 1,114 s each on 16 vCPUs (AMD EPYC 9755, Intel Xeon, Intel Xeon Platinum 8488C).", "search for sites and paths on the learned potential PET-OMAD-S v1.0.0, corrected to the DFT points so far, 7 runs (127 atoms): 1,120 to 7,849 s each on 16 vCPUs (AMD EPYC, Intel Xeon).", "PBEsol single points that steer the search in the DFT code, 9 runs (127 atoms): 188 to 760 s each on 16 vCPUs (AMD EPYC, AMD EPYC 9755, Intel Xeon).", "HSE06+D3(BJ) single point of a clean slab, with the search for lower states, in the DFT code (126 atoms): 57 s on one H200.", "HSE06+D3(BJ) states of a free atom in the DFT code (1 atoms): 136 s on 8 vCPUs (AMD EPYC).", "HSE06+D3(BJ) single point of a clean slab, for its band edges, in the DFT code (126 atoms): 9 s on one H200.", "HSE06+D3(BJ) single points, with the search for lower states, in the DFT code (127 atoms): 412 s on one H100."]}